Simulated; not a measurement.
{"formula": "MoO3", "space_group": "R3c", "property": "surface energy and band edges", "of": {"face": "(0 2 -2 1)", "terminations": ["O, with Mo at 0.30 Å beneath it as cut", "O, with O at 0.32 Å and Mo at 0.51 Å beneath it as cut"]}, "method": {"name": "r²SCAN on a slab", "program": "dft"}, "notes": ["The cut breaks 10.4 Mo–O (1.75 to 2.14 Å) bonds per nm², for the two new faces together.", "The slab's two sides differ, so its energy and stress are their means, and any pair of numbers is in the order of the terminations.", "The slab is bare and stoichiometric. A learned potential (PET-OMat) chose its cut.", "The remaining notes are on the crystal's structure and ground state.", "The gap in r²SCAN is typically 20 to 30% too narrow, by our tests."], "caution": "Some of these results are doubtful; see the notes after them.", "structure": {"cell": {"a": 5.266, "c": 13.459}, "sites": [["Mo", "6a", 0, 0, 0], ["O", "18b", 0.0002, 0.4286, 0.2747]], "relaxed_in": "r²SCAN", "starting_structure": "a calculated one from the Alexandria database", "slab": {"atoms": 64, "thickness_A": 18.0, "surface_cell": {"a": 5.27, "b": 9.47, "gamma": 106.2}}}, "values": {"mean_surface_energy_J_per_m2": null, "ionisation_energy_eV": null, "electron_affinity_eV": null}, "ground_state": {"method": "r²SCAN", "program": "dft", "energy_above_hull_meV_per_atom": 14, "magnetic_order": "none"}, "notes_on_the_results": {"notes": ["As cut, the slab has an electric field inside, from a polar cut or from charge that passes between its sides, and it wasn't relaxed. Another termination of this face needn't have one. Such a field tilts a slab's levels, and makes its energy depend on its thickness. So its figures are unreliable, and none is given as a value.", "The remaining notes are on the crystal's structure and ground state.", "The crystal's relaxation began in space group Cc with 8 atoms in the primitive cell, and ended within 0.03 Å of the higher symmetry of space group R3c.", "The crystal lies 14 meV per atom above another structure of this formula, one from the Materials Project in space group P2_1/c."], "on_the_method": {"known_error": "None applies, since it gives no value."}}, "run_times": {"this_property": ["The learned potential PET-OMat, first guess at the structure, which DFT may not use (8 atoms): 9 s on 4 vCPUs (Intel Xeon).", "The learned potential PET-OMat, screening and relaxations of candidate slabs, 5 runs (at most 128 atoms): from 1.8 min (1 face) to 10 min (12 faces) on 16 vCPUs, summing to 22 min.", "r²SCAN single point, 19 runs: from 20 s (48 atoms, 12 k-points, cell with vacuum) to 4.9 min (80 atoms, 60 k-points, cell with vacuum) on 16 vCPUs (AMD EPYC), summing to 31 min.", "r²SCAN single point, 10 runs: from 11 s (8 atoms, 132 k-points) to 43 s (32 atoms, 12 k-points, cell with vacuum) on 4 vCPUs (AMD EPYC), summing to 3.8 min.", "r²SCAN relaxation in a fixed cell, 4 runs (9 k-points, cell with vacuum): from 18 s (32 atoms, 8 steps) to 47 s (48 atoms, 8 steps) on 16 vCPUs, summing to 2.1 min.", "r²SCAN single point with band energies, 2 runs (48 atoms, 12 k-points, bands at 29 k-points, cell with vacuum): 48 to 56 s each on 16 vCPUs (AMD EPYC).", "r²SCAN single point with band energies, 2 runs (8 atoms, bands at 1 k-point): 6 s (4×4×4 k-mesh) and 7 s (100 k-points) on 4 vCPUs (AMD EPYC).", "HSE06 single point with band energies (8 atoms, 100 k-points, bands at 8 k-points): 22 s on 16 vCPUs (AMD EPYC).", "HSE06 single point, 2 runs (32 atoms, 6 k-points, cell with vacuum): 37 to 39 s each on 16 vCPUs (AMD EPYC).", "Together these used 16 vCPU-hours.", "These runs were for 8 cuts of its faces together."]}}